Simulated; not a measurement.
{"formula": "Bi12SiO20", "space_group": "I23", "property": "relaxed structure and ground state", "method": {"name": "PBE", "program": "VASP 6.6.1", "in_general": "The crystal is relaxed with density functional theory in VASP, a plane-wave PAW code, using PBE, a GGA functional, with spin. DFT starts from a learned potential's guess (PET-MAD or PET-OMat) where that lies near the starting structure, and from the starting structure too where the guess goes far. A few collinear magnetic orders are tried wherever a moment survives, and the relaxation keeps the starting symmetry unless such an order lowers it. All this is at 0 K, for perfectly ordered crystals, without zero-point energy, spin–orbit coupling, a Hubbard U or long-range dispersion forces. VASP gives the energies, forces and stresses, and our own optimiser moves the atoms and the cell, with the stress corrected for the finite cutoff.", "caveats": ["Spin–orbit coupling, which is left out, may narrow this gap. In our tests on 266 insulators with bismuth, pooled over methods from PBE and r²SCAN to hybrids and G₀W₀, it took 0.45 eV off the gap in the median, and up to 1.7."]}, "values": {"volume_Å3_per_atom": 16.47, "density_g_per_cm3": 8.72, "formation_energy_eV_per_atom": -1.341, "band_gap_eV": 2.43, "least_direct_gap_eV": 2.71, "magnetic_order": "none"}, "structure": {"cell": {"a": 10.282}, "sites": [["Bi", "24f", 0.0163, 0.1771, 0.3172], ["Si", "2a", 0, 0, 0], ["O", "8c", 0.1976, 0.1976, 0.1976], ["O", "8c", 0.4062, 0.4062, 0.4062], ["O", "24f", 0.0125, 0.3679, 0.7499]], "relaxed_in": "PBE", "starting_structure": "a measured one from the Crystallography Open Database", "before_relaxation": {"space_group": "I23", "cell": {"a": 10.104}, "sites": [["Bi", "24f", 0.0159, 0.1757, 0.3173], ["Si", "2a", 0, 0, 0], ["O", "8c", 0.1965, 0.1965, 0.1965], ["O", "8c", 0.406, 0.406, 0.406], ["O", "24f", 0.0147, 0.3655, 0.7528]]}}, "measured": ["Measured at an unlisted temperature: a = 10.104 Å (Appl. Phys. A 74, S1016, 2002; COD 1533225). The relaxed volume is 5.4% larger. In the measured cell, the relaxed fractional coordinates put every atom within 0.05 Å of its measured place."], "notes_on_the_results": {"notes": ["Relaxed Bi₁₂SiO₂₀: space group I23, 33 atoms in the primitive cell, 16.47 Å³ per atom, 8.72 g/cm³", "Neighbours: Bi has 5 O (3 at 2.10 to 2.25 and 2 at 2.63 to 2.70 Å) [1 more O at 3.14 Å]. Si has 4 O at 1.67 Å [SiO₄ tetrahedron]. O1 has 3 Bi at 2.24 Å. O2 has 1 Si at 1.67 Å and 3 Bi at 2.70 Å. O3 has 3 Bi (1 at 2.10, 1 at 2.25 and 1 at 2.63 Å, the nearest two 120° apart). The shortest Bi–Bi distance is 3.66 Å and Bi–Si 3.74 Å.", "Formation energy: −1.341 eV per atom, from rhombohedral Bi (space group R-3m), Si (space group Fd-3m) and O₂ molecules.", "Magnetism: no moments survive from a start with parallel spins.", "Band gap (PBE): 2.43 eV, indirect, from Γ to H. The least direct gap is 2.71 eV, at a point near k = (0.6, 0, 0). Spin–orbit coupling, which is left out, may narrow this gap. In our tests on 266 insulators with bismuth, pooled over methods from PBE and r²SCAN to hybrids and G₀W₀, it took 0.45 eV off the gap in the median, and up to 1.7. Here k is in the reciprocal axes of the conventional cell."]}, "run_times": {"this_calculation": ["The learned potential PET-MAD, first guess at the structure, which DFT may not use (33 atoms): 16 s on 4 vCPUs (AMD EPYC).", "VASP, PBE single point (33 atoms, 3×3×3 k-mesh, spin-polarised, light settings): 4.9 min on 32 vCPUs (AMD EPYC).", "The learned potential PET-OMat, finite-difference Hessian to precondition DFT's relaxation, 2 runs (33 atoms): 8 to 9 s each on 4 vCPUs (AMD EPYC).", "VASP, PBE relaxation, 2 runs (33 atoms): 3.1 min (32 k-points, 1 step) and 4.2 min (3×3×3 k-mesh, 4 steps) on 32 vCPUs.", "VASP, PBE single point with band energies (33 atoms, 3×3×3 k-mesh, bands at 71 k-points): 11 min on 32 vCPUs (Intel Xeon).", "Together these used 13 vCPU-hours."]}}